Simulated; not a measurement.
{"material": "amorphous N₂₈Ti₂₈Mg₂₃Cu₂₁", "nominal_atomic_percent": {"Cu": 21.0, "Mg": 23.0, "N": 28.0, "Ti": 28.0}, "how_its_cells_were_made": "The learned potential PET-MAD-S 1.6 cooled 6 melts of about 100 atoms (starting temperature 2800 to 3100 K) at 61 to 570 K/ps, with its pressure corrected to DFT's, to 45% of their starting temperature, and then to 300 K in a few ps. VASP, in r²SCAN at one k-point, without spin, then relaxed each glass's atoms and volume at 0 K. Springs keep nitrogen atoms from pairing while a cell is hot, so a real melt might lose that nitrogen as gas. So fast a quench leaves more disorder than a real glass has, and the composition may really crystallise or unmix.", "caution": "Some of these results are doubtful; see the notes after them.", "cell": "Number 2 of 6. One cell's values scatter about the glass's.", "atoms_in_the_cell": {"Cu": 21, "Mg": 23, "N": 29, "Ti": 28}, "structure": {"method": "A learned potential's quench, relaxed in r²SCAN by VASP.", "cubic_cell_side_angstrom": 10.997, "positions_angstrom": {"Cu": [[0.82, 1.21, 5.85], [3.59, 2.33, 9.71], [4.14, 10.97, 6.07], [6.3, 1.65, 10.02], [2.13, 10.38, 7.17], [8.81, 0.97, 6.38], [2.96, 8.34, 5.91], [2.05, 0.4, 9.36], [3.48, 1.98, 4.81], [5.88, 4.53, 6.33], [2.27, 10.46, 4.54], [4.46, 0.35, 8.55], [1.62, 3.52, 5.05], [5.72, 10.1, 10.26], [10.91, 0.17, 10.65], [3.72, 4.35, 5.56], [1.75, 1.71, 0.53], [4.49, 9.44, 1.16], [10.98, 0.05, 3.83], [4.19, 6.32, 7.15], [6.28, 10.41, 5.25]], "Mg": [[6.94, 1.53, 1.82], [10.47, 10.71, 8.0], [2.9, 2.16, 7.26], [7.09, 10.88, 8.01], [4.2, 0.96, 0.61], [3.0, 8.92, 9.88], [5.24, 6.57, 4.92], [5.36, 3.82, 8.6], [0.8, 2.74, 9.46], [1.54, 1.96, 3.09], [4.97, 8.88, 7.58], [5.01, 3.53, 3.29], [1.6, 10.2, 1.73], [0.14, 3.75, 6.95], [4.59, 0.22, 3.4], [7.75, 4.95, 4.84], [0.91, 8.08, 7.85], [6.07, 1.98, 5.99], [2.49, 5.0, 3.04], [6.6, 9.14, 2.75], [0.21, 9.03, 5.4], [2.23, 5.9, 8.86], [8.26, 10.75, 10.81]], "N": [[0.58, 5.87, 7.49], [4.04, 4.57, 1.68], [9.38, 4.64, 0.3], [10.62, 3.13, 2.79], [7.17, 3.58, 9.76], [5.39, 7.28, 3.01], [1.19, 7.73, 9.8], [1.16, 4.79, 10.34], [8.67, 5.89, 8.14], [9.26, 7.15, 10.4], [8.32, 10.88, 1.99], [10.01, 8.58, 7.16], [6.18, 6.12, 0.41], [2.68, 7.18, 2.31], [0.14, 8.19, 1.38], [0.57, 5.65, 2.11], [6.69, 3.98, 2.15], [9.49, 4.32, 5.77], [8.35, 2.13, 3.31], [6.81, 7.33, 9.25], [7.05, 8.89, 7.31], [3.34, 6.39, 10.63], [10.94, 6.89, 4.81], [8.15, 7.88, 2.05], [8.8, 5.54, 3.1], [10.73, 2.12, 0.16], [9.34, 9.41, 4.2], [10.0, 3.5, 8.68], [8.01, 7.07, 5.52]], "Ti": [[0.85, 7.4, 3.08], [1.62, 6.1, 5.86], [8.42, 4.01, 7.54], [0.19, 3.97, 1.03], [6.94, 6.15, 2.28], [9.83, 6.34, 6.47], [9.58, 9.4, 2.17], [9.7, 6.47, 1.31], [9.8, 2.56, 4.61], [10.4, 5.46, 9.47], [5.86, 4.07, 0.45], [1.55, 6.72, 0.54], [8.42, 9.0, 6.04], [8.68, 8.03, 8.66], [8.62, 3.81, 2.17], [7.77, 5.58, 10.06], [6.97, 6.8, 7.31], [10.68, 8.61, 10.56], [10.64, 4.97, 3.85], [8.36, 0.22, 3.98], [3.74, 8.33, 3.39], [8.98, 2.94, 10.3], [9.87, 1.42, 1.82], [5.05, 6.56, 9.69], [9.08, 7.37, 3.92], [4.33, 6.49, 1.37], [7.31, 7.89, 0.11], [2.97, 4.26, 0.08]]}}, "density": {"method": "The volume that VASP's r²SCAN gave after the learned potential's quench.", "known_error": "Against 31 measured amorphous metals it was 3% high on average, and its root-mean-square error in a change was 9%.", "g_per_cm3": 4.55}, "resistivity": {"method": "Calculated by the Kubo–Greenwood formula, in r²SCAN without spin, by our plane-wave PAW DFT code, at 500 eV on a shifted 3×3×3 mesh. The formula's delta function is broadened to a half-width of 0.1 eV at 1/e of its height. The conductivity is averaged over the axes. The structure is VASP's relaxed one, with no thermal motion, so the temperature enters only by the Fermi function. Spin–orbit coupling, localisation beyond the cell, and a real sample's impurities, voids and surfaces are left out.", "known_error": "It narrowly missed our bar on 93 measured amorphous metals with under 40% of Mn, Fe and Co. It was about 10% low on average, and the root-mean-square error of the logarithm was 26% (32% among films), against 53% for one constant. By a split made afterwards, the 71 that are based on transition metals give 21% against 28%, with 83% of clearly different pairs in the right order, where our bar is 85%. All ten that measure over 300 µΩ cm came out at 0.4 to 0.7 of that. Only one of the 93 held nitrogen, and none was a boride or phosphide of an early transition metal.", "at_300_k_microohm_cm": 227.0, "at_other_broadenings_microohm_cm": {"0.05 eV": 258.0, "0.2 eV": 215.0, "0.4 eV": 206.0}, "notes_on_the_results": {"cautions": ["The ten checked alloys that were calculated at over 200 µΩ cm came out at 0.5 to 1.4 of their measured values, and mostly too low."]}}, "density_of_states": {"method": "Our sums over the same levels, in r²SCAN without spin, by our plane-wave PAW DFT code, each broadened by exp(−x²/s²) with s = 0.15 eV, and counting both spins.", "known_error": "It wasn't checked against measurements. A measured Sommerfeld coefficient is larger than the bare one, by the electrons' coupling to vibrations and spins.", "at_the_fermi_level_per_ev_and_atom": 0.39}, "notes_on_the_results": {"caution": ["Some or all of this alloy's cells have partly unmixed, into domains about as wide as a cell. So the values can depend on the cell's size, and needn't be a uniform glass's."]}, "run_times": ["r²SCAN ground state and Kubo–Greenwood sums in our DFT code (101 atoms): 168 s on 16 vCPUs (AMD EPYC)."]}